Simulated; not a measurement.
{"formula": "Y4SnSbTe2", "space_group": "P2/m", "property": "Mössbauer parameters", "of": {"nucleus": "121Sb"}, "method": {"name": "r²SCAN+rVV10", "program": "dft", "known_error": "In our tests its isomer shifts missed 16 measured ones by 0.5 mm/s on average, and its quadrupole couplings missed 83 measured ones of various elements, three of them Sb's, by 10% in the median."}, "notes": ["The parameters are for atoms at rest. Velocities are for the γ ray of 37.13 keV. The coupling is eQVzz, for the ground level's tabulated quadrupole moment Q of −543 mb (Stone, IAEA, INDC(NDS)-0833, 2021).", "The isomer shift is against InSb, from the density at the nucleus by a straight line that is fitted to the measured shifts of 16 sites. In our tests that line put InSb itself at +0.47 mm/s, and not at zero. How well it ranks similar crystals hasn't been tested.", "Spin–orbit coupling is left out, which can move the gradients at and beside Sn, Sb and Te. In our tests it moved some heavy elements' by next to nothing, and Bi's in Bi₂Se₃ by over half."], "values": {"sites": {"Sb": {"isomer_shift_mm_per_s": 1.64, "quadrupole_coupling_mm_per_s": -0.84, "Vzz_1e21_V_per_m2": 1.92, "asymmetry": 0.51, "Vzz_axis": "at 55° to its shortest bond (to Y)"}}}, "structure": {"cell": {"a": 7.575, "b": 4.37, "c": 7.579, "beta": 109.48}, "sites": [["Y", "2m", 0.2509, 0, 0.7633], ["Y", "2n", 0.2426, 0.5, 0.2363], ["Sn", "1a", 0, 0, 0], ["Sb", "1e", 0.5, 0.5, 0], ["Te", "1f", 0, 0.5, 0.5], ["Te", "1g", 0.5, 0, 0.5]], "relaxed_in": "r²SCAN+rVV10", "starting_structure": "a guess, made by putting other elements into a known structure and scaling its cell"}, "ground_state": {"method": "r²SCAN+rVV10", "program": "dft", "energy_above_hull_meV_per_atom": 1, "magnetic_order": "none"}, "notes_on_the_results": {"notes": ["By Löwdin's projections, Sb's valence shell holds 1.51 s and 4.01 p electrons, of which the p orbital along the axis of Vzz holds 1.35 electrons, and the two across it 1.33 each on average. These counts move charge from anions to cations, so they compare only between sites with like neighbours, and to about 0.03 electron. In our tests an imbalance of under 0.2 electron followed the gradient poorly. In a few test crystals an s electron was worth about −19 mm/s of shift, and a p electron +1."]}, "run_times": {"this_property": ["r²SCAN+rVV10 single point with electric field gradients, 2 runs (8 atoms): 20 s (864 k-points) and 34 s (1,760 k-points) on 16 vCPUs (AMD EPYC).", "r²SCAN+rVV10 single point (8 atoms, 384 k-points): 17 s on 16 vCPUs (AMD EPYC).", "Together these used 19 vCPU-minutes."]}}